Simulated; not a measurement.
{"formula": "MgTe", "space_group": "R-3m", "property": "band gap", "method": {"name": "HSE06, without phonons or spin–orbit coupling, but for the values that name the coupling", "program": "dft", "known_error": "In our tests on 150 semiconductors to which it gave 1 to 4 eV, HSE06 missed the measured gap by 0.3 eV on average, and was up to about 1 eV too narrow in ionic ones."}, "notes": ["The change that spin–orbit coupling makes to the gap is from HSE06 made self-consistent with it.", "In our tests on 16 gaps under 4 eV, HSE06 with the coupling was 0.2 eV narrower than measured on average, and it can be 1 eV narrower in an ionic crystal.", "Coordinates of k are in the reciprocal axes of the conventional cell."], "caution": "The crystal's structure or ground state is in some doubt; see the notes after the results.", "structure": {"cell": {"a": 4.633, "c": 21.359}, "sites": [["Mg", "6c", 0, 0, 0.1173], ["Te", "6c", 0, 0, 0.2526]], "relaxed_in": "r²SCAN+rVV10", "starting_structure": "a calculated one from the Alexandria database"}, "values": {"band_gap_eV": 2.83, "gap_type": "indirect", "valence_top_at": "Γ", "conduction_bottom_at": "zone-boundary point k = (0, 0.5, 1)", "least_direct_gap_eV": 2.96, "least_direct_gap_at": "Γ", "band_gap_with_spin_orbit_eV": 2.67, "least_direct_gap_with_spin_orbit_eV": 2.8}, "measured": ["Measured on MgTe (F-43m): band gap 3.67 eV (2 K).", "Measured on MgTe (F-43m): band gap 3.6 eV.", "Measured on MgTe (phase not stated): band gap 3.5 eV (approximate).", "Measured on MgTe (phase not stated): band gap 3.6 eV.", "Measured on MgTe (F-43m): band gap 3.5 eV (quoted in the Experimental column of Table 1)."], "ground_state": {"method": "r²SCAN+rVV10", "program": "dft", "energy_above_hull_meV_per_atom": 71, "band_gap_eV": 2.47, "band_gap_with_spin_orbit_eV": 2.33, "magnetic_order": "none"}, "notes_on_the_results": {"notes": ["The remaining notes are on the crystal's structure and ground state.", "The crystal's relaxation began in space group P-3m1 with 12 atoms in the primitive cell, and ended within 0.03 Å of the higher symmetry of space group R-3m.", "The crystal lies 71 meV per atom above another structure of this formula, a measured one (COD 1538744) in space group P6_3mc."]}, "run_times": {"this_property": ["HSE06 single point with band energies (4 atoms, 108 k-points, bands at 1 k-point): 8 s on 16 vCPUs (AMD EPYC).", "HSE06 single point (4 atoms, 36 k-points): 6 s on 16 vCPUs (AMD EPYC).", "HSE06+SOC single point (4 atoms, 36 k-points): 15 s on 16 vCPUs (AMD EPYC).", "Together these used 7.7 vCPU-minutes."]}}